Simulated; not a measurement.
{"formula": "AlPO4", "space_group": "I-4", "property": "Raman spectrum", "method": {"name": "harmonic modes at Γ, from force constants, Born charges and Raman tensors by perturbation theory in r²SCAN, with Placzek's formula for a powder's areas at 532 nm and 300 K, off resonance", "program": "The DFT code, with our own scripts for the modes, their symmetries and their areas", "known_error": "In our tests on 40 insulators, half of 110 measured Raman lines were met within 1.4%, and nine in ten within 7%; the line of largest area was the one that is measured strongest in 8 of 10 crystals (whose spectra we took from memory), and no efficiency was set against a measured one."}, "notes": ["Strongest means of largest area. Widths aren't calculated, and a narrow line may stand taller.", "Only a few kinds of bond are examined in naming a mode's motion, so it may also stretch others.", "Stability away from Γ wasn't calculated.", "The remaining notes are on the crystal's structure and ground state.", "A real form can lie above another if it is made at high pressure or temperature. DFT can also misrank two forms, as r²SCAN puts rutile above anatase, and hcp Co above bcc.", "The gap in r²SCAN is typically 20 to 30% too narrow, by our tests."], "caution": "The crystal's structure or ground state is in some doubt; see the notes after the results.", "values": {"lines_allowed_by_symmetry": 11, "strongest_line_cm-1": 305, "strongest_line_percent_of_area": 60, "strongest_line_efficiency_1e-9_per_cm_per_sr": 38, "total_efficiency_1e-9_per_cm_per_sr": 64, "lines": [{"frequency_cm-1": 127, "symmetry": "E", "area_percent_of_strongest": 16, "kinetic_energy_and_motion": "O 98%; turns PO₄ groups"}, {"frequency_cm-1": 305, "symmetry": "A", "area_percent_of_strongest": 100, "kinetic_energy_and_motion": "O 100%; turns PO₄ groups"}, {"frequency_cm-1": 391, "symmetry": "A", "area_percent_of_strongest": 7, "kinetic_energy_and_motion": "O 100%; bends PO₄ groups"}, {"frequency_cm-1": 399, "symmetry": "B", "area_percent_of_strongest": 1, "kinetic_energy_and_motion": "O 67%, Al 33%; bends PO₄ groups"}, {"frequency_cm-1": 454, "symmetry": "E", "area_percent_of_strongest": 4, "kinetic_energy_and_motion": "O 49%, Al 40%"}, {"frequency_cm-1": 477, "symmetry": "B", "area_percent_of_strongest": 2, "kinetic_energy_and_motion": "O 85%; bends PO₄ groups"}, {"frequency_cm-1": 700, "symmetry": "B", "area_percent_of_strongest": "<1", "kinetic_energy_and_motion": "Al 38%, P 34%, O 27%; stretches Al–O"}, {"frequency_cm-1": 722, "symmetry": "E", "area_percent_of_strongest": "<1", "kinetic_energy_and_motion": "Al 35%, P 33%, O 32%; stretches Al–O"}, {"frequency_cm-1": 1104, "symmetry": "B", "area_percent_of_strongest": 3, "kinetic_energy_and_motion": "O 69%, P 30%; stretches P–O antisymmetrically"}, {"frequency_cm-1": 1113, "symmetry": "E", "area_percent_of_strongest": 6, "kinetic_energy_and_motion": "O 69%, P 30%; stretches P–O antisymmetrically"}, {"frequency_cm-1": 1117, "symmetry": "A", "area_percent_of_strongest": 29, "kinetic_energy_and_motion": "O 100%; stretches P–O symmetrically"}], "optical_modes_by_where_symmetry_allows_them": {"Raman": "3A", "Raman and infrared": "4B + 4E"}, "mean_electronic_permittivity": 2.09}, "measured": ["Measured on AlPO4 (P3221): electronic permittivity 2.35 (along c, optical value quoted from Weber's handbook).", "Measured on AlPO4 (P3221): electronic permittivity 2.32 (in the basal plane, optical value quoted from Weber's handbook)."], "structure": {"cell": {"a": 5.003, "c": 7.388}, "sites": [["Al", "2a", 0, 0, 0], ["P", "2c", 0, 0.5, 0.25], ["O", "8g", 0.0995, 0.2696, 0.1323]], "relaxed_in": "r²SCAN", "starting_structure": "a calculated one from the Materials Project"}, "ground_state": {"method": "r²SCAN", "program": "dft", "energy_above_hull_meV_per_atom": 7, "magnetic_order": "none"}, "notes_on_the_results": {"notes": ["In the vibration at 305 cm⁻¹, with the largest move of an atom taken as 0.1 Å, the first-order changes of length include +0.02 Å for P–O (1.53 Å long) and +0.04 Å for Al–O (1.74 Å long).", "Polar modes are given at their transverse frequencies, with only the Raman area that is scattered within about 15 cm⁻¹ of those. Their longitudinal and oblique waves scatter at other frequencies, up to 1240 cm⁻¹, and are left out of the lines, the total and the shares.", "The remaining notes are on the crystal's structure and ground state.", "The crystal lies 7 meV per atom above another structure of this formula, a measured one (COD 9010367) in space group P3_121."]}, "run_times": {"this_property": ["r²SCAN DFPT Γ-point phonons, permittivity and Born charges with their ground state (6 atoms, 5×5×5 k-mesh, further k-points of its own for the field's response): 17 s on 16 vCPUs (Intel Xeon).", "r²SCAN DFPT Raman tensors and χ⁽²⁾ with their ground state (6 atoms, 3×3×3 k-mesh, 5×5×5 k-mesh for the density and further k-points of its own for the field's response): 8 s on 16 vCPUs (AMD EPYC).", "Together these used 6.7 vCPU-minutes."]}}